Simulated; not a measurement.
{"material": "amorphous Si₀.₈Zr₀.₂O₂ on monolayer WS₂", "family": "amorphous insulators on monolayer channels", "design": {"channel": "WS2", "host": "Si", "guest": "Zr", "share": 0.2, "nitrogen": 0}, "what": "one cell of amorphous Si₀.₈Zr₀.₂O₂", "formula": "Zr7O70Si28", "method": "Quenched from the melt with the learned potential PET-MAD, which also gave the vibrations, and relaxed with its cell in r²SCAN (our DFT code). The gap with vibrations is from one snapshot, so its difference from the gap at rest is noisy. A gap is at Γ. It passes over one filled level for every 20 anions, and up to as many empty ones that are spread over fewer than ten atoms. The optical permittivity is from r²SCAN in VASP.", "check_against_measurements": {"summary": "This method failed its check, against 20 barriers for holes by photoemission on MoS₂ and WS₂ of one or more layers. A change of insulator was 1.31 eV off (root mean square), where 0.5 was allowed and predicting no change gives 1.28. The values were 1.0 eV off, and the worst, one each of TiO₂ and ZnO, 2.5 eV. Three changes of channel on silica were 0.95 eV off, against 0.57. Six conduction edges by internal photoemission were from 0.4 eV too low to 1.4 eV too high. These figures are from before hydrogen was tethered to the anions in the melt. The channel's gap, which the barrier for electrons subtracts, is unchecked, as are the density, the permittivity and the bonds.", "properties": {}}, "caveats": ["By our own rule, a cell is partly crystallised if its cations' strongest Bragg peak is over half a perfect crystal's. Glassy ones have 0.15 to 0.4 of it, and some lie between.", "The hybrid's gaps of these glasses can miss those of real films by about 2 eV either way. Silica's is 9.9 eV against a measured 8.9 (Afanas'ev and Stesmans, 2000)."], "quench_ps": 13.8, "partly_crystallised": false, "density_g_cm3": 2.592, "optical_permittivity_zz": 2.375, "gap_ev": {"r2scan": 5.432, "hse06": 6.571, "dielectric_dependent_pbe0": 9.074, "dielectric_dependent_pbe0_with_vibrations": 8.832}, "cations": {"Si": {"anions_around": 4.036, "median_bond_angstrom": 1.624}, "Zr": {"anions_around": 4.857, "median_bond_angstrom": 1.978}}, "largest_force_left_ev_angstrom": 0.027, "structure_from_learned_potential": {"lattice_angstrom": [[11.667, 0.0, 0.0], [0.0, 11.667, 0.0], [0.0, 0.0, 11.667]], "sites_fractional": [["Si", 0.8766, 0.0701, 0.4407], ["O", 0.4073, 0.1441, 0.9965], ["Si", 0.1744, 0.3435, 0.9997], ["Zr", 0.6779, 0.2656, 0.8786], ["Si", 0.0797, 0.7373, 0.7773], ["O", 0.9573, 0.5941, 0.4792], ["O", 0.5727, 0.8167, 0.0181], ["Si", 0.3088, 0.7896, 0.0512], ["Zr", 0.2399, 0.6327, 0.5855], ["O", 0.8717, 0.1959, 0.3856], ["Si", 0.9584, 0.6674, 0.1954], ["O", 0.8946, 0.4775, 0.6569], ["O", 0.3722, 0.9591, 0.6576], ["O", 0.6836, 0.3006, 0.4813], ["O", 0.5015, 0.9724, 0.8499], ["O", 0.2829, 0.0639, 0.1687], ["O", 0.7385, 0.5702, 0.4746], ["Si", 0.4528, 0.0395, 0.7377], ["O", 0.413, 0.255, 0.1883], ["O", 0.299, 0.6809, 0.2944], ["O", 0.6066, 0.846, 0.2471], ["Si", 0.3922, 0.2319, 0.8907], ["O", 0.154, 0.698, 0.4621], ["Si", 0.4984, 0.8424, 0.9021], ["Si", 0.4037, 0.1272, 0.1332], ["O", 0.7317, 0.145, 0.7785], ["Zr", 0.7117, 0.5152, 0.6342], ["O", 0.1185, 0.2286, 0.5438], ["O", 0.2807, 0.3135, 0.9135], ["O", 0.7423, 0.0762, 0.2166], ["O", 0.5105, 0.301, 0.8696], ["O", 0.2994, 0.0335, 0.4618], ["O", 0.7246, 0.297, 0.2515], ["O", 0.7293, 0.8863, 0.7177], ["Si", 0.023, 0.1876, 0.6357], ["O", 0.9486, 0.489, 0.8636], ["O", 0.3482, 0.5218, 0.5167], ["Si", 0.4803, 0.5157, 0.4811], ["Si", 0.3643, 0.6116, 0.1912], ["O", 0.4325, 0.2573, 0.5335], ["O", 0.0393, 0.8655, 0.8058], ["O", 0.2669, 0.3026, 0.3471], ["Si", 0.5276, 0.7904, 0.1503], ["Si", 0.7578, 0.2, 0.1555], ["O", 0.9436, 0.8081, 0.2026], ["Si", 0.3716, 0.9335, 0.5214], ["O", 0.0778, 0.6694, 0.898], ["O", 0.493, 0.9083, 0.4418], ["Si", 0.9371, 0.2179, 0.9858], ["O", 0.207, 0.7282, 0.7237], ["O", 0.3614, 0.7876, 0.5266], ["O", 0.9584, 0.2845, 0.7121], ["O", 0.3644, 0.8113, 0.9256], ["Zr", 0.6101, 0.0139, 0.303], ["Si", 0.1688, 0.7175, 0.3277], ["O", 0.5496, 0.1618, 0.3753], ["O", 0.377, 0.1492, 0.7773], ["O", 0.9546, 0.6053, 0.07], ["O", 0.0678, 0.26, 0.9702], ["O", 0.8638, 0.413, 0.386], ["Si", 0.8525, 0.5509, 0.3999], ["O", 0.0607, 0.0067, 0.1709], ["O", 0.1307, 0.4739, 0.9904], ["O", 0.5931, 0.7742, 0.5825], ["Si", 0.3119, 0.3437, 0.222], ["Si", 0.8903, 0.3889, 0.7828], ["O", 0.5492, 0.7635, 0.8007], ["O", 0.8594, 0.3043, 0.9069], ["O", 0.9508, 0.9792, 0.3671], ["O", 0.5124, 0.4089, 0.3963], ["O", 0.6819, 0.2172, 0.0409], ["Si", 0.9922, 0.5674, 0.6106], ["O", 0.8587, 0.6123, 0.2758], ["Si", 0.5428, 0.2791, 0.4467], ["Si", 0.1817, 0.9975, 0.1013], ["O", 0.9873, 0.6842, 0.6861], ["Si", 0.783, 0.3029, 0.3773], ["O", 0.748, 0.0212, 0.4683], ["Si", 0.6525, 0.7711, 0.7088], ["O", 0.1774, 0.0492, 0.9739], ["O", 0.0937, 0.106, 0.7209], ["O", 0.1927, 0.859, 0.0752], ["Si", 0.4988, 0.768, 0.4838], ["O", 0.3974, 0.8434, 0.1452], ["O", 0.7448, 0.3947, 0.7675], ["Zr", 0.2774, 0.2068, 0.4814], ["O", 0.1197, 0.5167, 0.621], ["O", 0.5079, 0.6446, 0.424], ["O", 0.2089, 0.3231, 0.1317], ["O", 0.2967, 0.6527, 0.0748], ["O", 0.92, 0.0998, 0.5763], ["O", 0.1343, 0.8521, 0.3121], ["O", 0.0836, 0.64, 0.25], ["Si", 0.025, 0.5577, 0.9574], ["O", 0.891, 0.2217, 0.1158], ["O", 0.4977, 0.6536, 0.1757], ["Si", 0.0176, 0.9113, 0.2633], ["O", 0.5066, 0.0493, 0.1769], ["O", 0.7258, 0.6563, 0.7208], ["O", 0.3542, 0.4756, 0.2129], ["Zr", 0.0606, 0.0207, 0.8584], ["O", 0.5488, 0.4989, 0.6008], ["O", 0.5583, 0.0664, 0.6507], ["Zr", 0.7229, 0.0389, 0.6503], ["O", 0.9269, 0.0906, 0.9323]]}, "structure_after_r2scan": {"lattice_angstrom": [[12.122, -0.077, 0.447], [-0.077, 11.398, -0.247], [0.447, -0.247, 11.82]], "sites_fractional": [["Si", 0.9122, 0.0767, 0.4843], ["O", 0.3889, 0.1297, 0.9857], ["Si", 0.1657, 0.3419, 0.9978], ["Zr", 0.6691, 0.2863, 0.9044], ["Si", 0.0876, 0.7397, 0.7771], ["O", 0.9606, 0.5952, 0.4872], ["O", 0.5453, 0.8053, 0.9789], ["Si", 0.2935, 0.7885, 0.0455], ["Zr", 0.239, 0.62, 0.5772], ["O", 0.8392, 0.161, 0.4126], ["Si", 0.9721, 0.6549, 0.2085], ["O", 0.8893, 0.4861, 0.6654], ["O", 0.3865, 0.9812, 0.6324], ["O", 0.6785, 0.3073, 0.4917], ["O", 0.4843, 0.9622, 0.8259], ["O", 0.2688, 0.0615, 0.1706], ["O", 0.75, 0.5571, 0.4784], ["Si", 0.4594, 0.0478, 0.724], ["O", 0.39, 0.2589, 0.1691], ["O", 0.2991, 0.6908, 0.2853], ["O", 0.5936, 0.8463, 0.1973], ["Si", 0.3907, 0.233, 0.8952], ["O", 0.1621, 0.6904, 0.4622], ["Si", 0.4679, 0.8313, 0.8754], ["Si", 0.3829, 0.1244, 0.1214], ["O", 0.6991, 0.1299, 0.8484], ["Zr", 0.7041, 0.4851, 0.6247], ["O", 0.1815, 0.274, 0.586], ["O", 0.278, 0.31, 0.9186], ["O", 0.7261, 0.083, 0.1875], ["O", 0.5055, 0.3072, 0.895], ["O", 0.3144, 0.0351, 0.4434], ["O", 0.7477, 0.2991, 0.2732], ["O", 0.6945, 0.8585, 0.7439], ["Si", 0.0666, 0.2179, 0.6408], ["O", 0.9445, 0.4976, 0.8684], ["O", 0.3578, 0.517, 0.5059], ["Si", 0.4883, 0.514, 0.4701], ["Si", 0.3527, 0.6123, 0.1768], ["O", 0.4411, 0.2575, 0.5245], ["O", 0.0594, 0.8749, 0.8071], ["O", 0.2564, 0.3053, 0.3421], ["Si", 0.51, 0.7865, 0.114], ["Si", 0.7573, 0.2172, 0.1573], ["O", 0.9483, 0.796, 0.2321], ["Si", 0.3832, 0.9389, 0.5016], ["O", 0.0804, 0.6734, 0.8957], ["O", 0.5065, 0.9059, 0.4239], ["Si", 0.9313, 0.2222, 0.9732], ["O", 0.21, 0.7228, 0.7153], ["O", 0.3697, 0.7914, 0.5154], ["O", 0.9767, 0.3006, 0.714], ["O", 0.3383, 0.8122, 0.9159], ["Zr", 0.5929, 0.0141, 0.2624], ["Si", 0.1718, 0.7159, 0.3305], ["O", 0.5667, 0.1602, 0.365], ["O", 0.3899, 0.1608, 0.7731], ["O", 0.9664, 0.6072, 0.0779], ["O", 0.0623, 0.2582, 0.9607], ["O", 0.8804, 0.3895, 0.4175], ["Si", 0.8685, 0.5333, 0.4125], ["O", 0.0538, 0.0042, 0.1978], ["O", 0.1256, 0.4729, 0.9792], ["O", 0.5903, 0.7758, 0.5718], ["Si", 0.2898, 0.3447, 0.2139], ["Si", 0.8897, 0.3959, 0.7835], ["O", 0.5035, 0.7388, 0.7725], ["O", 0.8571, 0.3077, 0.903], ["O", 0.9506, 0.9676, 0.3983], ["O", 0.5253, 0.4039, 0.3829], ["O", 0.679, 0.2696, 0.0678], ["Si", 0.9902, 0.5714, 0.6156], ["O", 0.8822, 0.5795, 0.2853], ["Si", 0.5522, 0.2794, 0.4405], ["Si", 0.1656, 0.9965, 0.1132], ["O", 0.9935, 0.6915, 0.6938], ["Si", 0.789, 0.2879, 0.3977], ["O", 0.835, 0.035, 0.5927], ["Si", 0.6224, 0.7482, 0.7002], ["O", 0.1573, 0.053, 0.9931], ["O", 0.108, 0.1205, 0.7222], ["O", 0.181, 0.8555, 0.0843], ["Si", 0.504, 0.7678, 0.4754], ["O", 0.3862, 0.8445, 0.126], ["O", 0.7482, 0.3831, 0.7673], ["Zr", 0.2937, 0.2159, 0.4729], ["O", 0.1114, 0.5144, 0.615], ["O", 0.5179, 0.6418, 0.4108], ["O", 0.1889, 0.3271, 0.1301], ["O", 0.2855, 0.6489, 0.0683], ["O", 0.0145, 0.1522, 0.5305], ["O", 0.1331, 0.8512, 0.325], ["O", 0.0935, 0.6331, 0.2535], ["Si", 0.0264, 0.5606, 0.9558], ["O", 0.8851, 0.2261, 0.1041], ["O", 0.4818, 0.6493, 0.1464], ["Si", 0.0179, 0.9049, 0.289], ["O", 0.4872, 0.0572, 0.1609], ["O", 0.6912, 0.6319, 0.7124], ["O", 0.3374, 0.477, 0.205], ["Zr", 0.0722, 0.0357, 0.859], ["O", 0.5491, 0.4975, 0.5857], ["O", 0.5776, 0.0766, 0.6566], ["Zr", 0.7153, 0.0237, 0.7141], ["O", 0.9251, 0.0912, 0.9151]]}, "run_times": ["r²SCAN and HSE06 on the channel in our DFT code, 2 runs (3 to 12 atoms): 22 to 28 s each on 16 vCPUs (AMD EPYC, Intel Xeon).", "melt, quench and vibrations of the glass with PET-MAD, 6 runs (105 atoms): 2,096 to 2,919 s each on 4 vCPUs (AMD EPYC).", "r²SCAN relaxation of the glass in our DFT code, 6 runs (105 atoms): 147 to 298 s each on 16 vCPUs (AMD EPYC, Intel Xeon).", "levels of the glass in our DFT code, once with HSE06 and twice with dielectric-dependent PBE0, 6 runs (105 atoms): 172 to 448 s each on 16 vCPUs (AMD EPYC, Intel Xeon).", "melt and quench of the film with PET-MAD, 16 runs (132 atoms): 1,744 to 2,681 s each on 4 vCPUs (AMD EPYC).", "relaxation of the sheet on the film with PET-MAD and D3, 16 runs (168 atoms): 298 to 774 s each on 4 vCPUs (AMD EPYC, Intel Xeon).", "r²SCAN+rVV10 relaxation of the stack in our DFT code, 16 runs (168 atoms): 59 to 331 s each on 16 vCPUs (AMD EPYC, Intel Xeon)."]}